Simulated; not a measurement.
{"formula": "TlCoUS3", "space_group": "Cmcm", "property": "magnetic ground state among collinear orders", "method": {"name": "r²SCAN", "program": "dft", "known_error": "On compounds of Ce, Yb and the actinides in our tests, it told rightly whether a magnet has a net moment or is an antiferromagnet in 29 of 41, and gave moments to 30 of 43 that have no magnetic order. Its competing phases and elements may have used any of our builds. Put on one zero, their energies agreed within 0.13 meV per atom in nine of ten, but about one magnetic run in fifty ended in another state."}, "notes": ["The moments are spins alone, and a site's is that within a sphere whose radius is about 0.4 of its atom's shortest bond.", "A label such as S1 counts that element's sites, in the structure's order.", "The values with spin–orbit coupling rest on a further run, with no atom moved and the spins started along c. All the others leave it out. A small change in an actinide's spin doesn't show that the coupling matters little.", "The polarisation is averaged over about 0.1 eV, and is negative since it favours the spin of the negative moments.", "A partly filled 5f shell has several states in r²SCAN, and a calculation can end in one that is up to 0.1 eV per atom above the lowest, with another gap and another ranking of the magnetic orders.", "The moments on uranium are the spins alone, without the orbital moment, which opposes the spin and is usually as large or larger. The real moments on uranium, and their order, may be quite different, or they may vanish.", "The fillings of the 5f orbitals in these states weren't compared, so some of the difference between them may not be a coupling of the spins.", "Without a U, r²SCAN can turn an insulating sulfide or selenide with moments into a metal, as r²SCAN did GaV₄S₈ in our tests, though most such metals had no gap in HSE06 either.", "r²SCAN can give a metal moments that are too large, or that the real one lacks, and can choose the wrong order."], "caution": "Some of these results are doubtful; see the notes after them.", "structure": {"cell": {"a": 3.913, "b": 14.18, "c": 10.363}, "sites": [["Tl", "4c", 0, 0.2612, 0.25], ["Co", "4c", 0, 0.5428, 0.25], ["U", "4a", 0, 0, 0], ["S", "4c", 0, 0.9448, 0.25], ["S", "8f", 0, 0.3748, 0.5626]], "relaxed_in": "r²SCAN", "starting_structure": "a calculated one from the Open Quantum Materials Database"}, "values": {"magnetic_order": "ferrimagnetic", "kind_of_order_is_decided_in_this_method": false, "net_moment_μB_per_formula_unit": 0.0, "site_moments_μB": {"Co": 1.91, "U": -1.97, "S1": 0.08, "S2": 0.07}, "spin_polarisation_at_fermi_level_percent": -100, "whole_band_gap_of_the_insulating_spin_eV": 2.09, "with_spin_orbit": {"sizes_of_spin_moments_μB": {"Co": 1.89, "U": 1.82}, "net_spin_moment_μB_per_formula_unit": 0.11}, "without_it_on_the_same_k_points": {"sizes_of_spin_moments_μB": {"Co": 1.9, "U": 1.93}, "net_spin_moment_μB_per_formula_unit": 0.0}, "list_of_orders": [{"order": "the ground state's order (spins opposed in all of the Co–U pairs at 3.32 Å, none of the U–U pairs at 5.20 Å and all of the Co–U pairs at 6.93 Å)", "energy_meV_per_magnetic_atom": -16.9}, {"order": "spins opposed in half of the Co–U pairs at 3.32 Å, none of the U–U pairs at 5.20 Å and all of the Co–U pairs at 6.93 Å", "energy_meV_per_magnetic_atom": -14.1}, {"order": "spins opposed in half of the Co–U pairs at 3.32 Å, none of the U–U pairs at 5.20 Å and none of the Co–U pairs at 6.93 Å", "energy_meV_per_magnetic_atom": -13.8}, {"order": "spins opposed in half of the Co–U pairs at 3.32 Å, all of the U–U pairs at 5.20 Å and half of the Co–U pairs at 6.93 Å", "energy_meV_per_magnetic_atom": -8.8}, {"order": "parallel spins", "energy_meV_per_magnetic_atom": 0}]}, "ground_state": {"method": "r²SCAN", "program": "dft", "energy_above_hull_meV_per_atom": 0}, "notes_on_the_results": {"notes": ["Another order lies about as low in the rougher runs, and the net moment is small, so the kind of order isn't decided.", "By their coarse meshes of k-points, the list's energies can be several meV off.", "Spins are opposed in all of the Co–U pairs at 3.30 Å and in none of the Co–Co pairs at 3.91 Å. The pairs that S bridges at over 140° are U–S–U at 5.18 Å (146°), all parallel.", "This is the lowest state found from 18 collinear starts. The list's distances and energies, per Co or U atom, are from rougher runs with fewer k-points, on the structure relaxed from parallel spins. With the two compared states relaxed and with the full k-points, this state lies 51 meV per Co or U atom below parallel spins. The list leaves out further states, from −11.2 up.", "This order ends lower than in the list, after a relaxation that shifts atoms by up to 0.06 Å.", "It is a half-metal, with its gap in the spin of the positive moments. r²SCAN puts the filled 5f levels of uranium too high and the empty ones too low, which can close a gap, and then makes its magnetic order and spin polarisation unreliable.", "Spin–orbit coupling takes the ground state's density of states at the Fermi level from 0.26 to 0.54 per eV per atom. So large a change may come from a sharp peak, and is then unreliable."]}}